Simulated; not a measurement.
{"formula": "C16H16Cl2N2O3", "space_group": "P-1", "property": "band gap", "method": {"name": "HSE06, without phonons or spin–orbit coupling, but for the values that name the coupling", "program": "dft", "known_error": ""}, "notes": ["Coordinates of k are in the reciprocal axes of the conventional cell."], "values": {"band_gap_eV": 3.57, "gap_type": "indirect, but nearly direct", "valence_top_at": "zone-boundary point k = (0, 0.5, 0)", "conduction_bottom_at": "zone-boundary point k = (0.5, 0.5, 0.5)", "least_direct_gap_eV": 3.6, "least_direct_gap_at": "zone-boundary point k = (0, 0.5, 0)", "band_gap_with_spin_orbit_eV": 3.57}, "structure": {"cell": {"a": 6.638, "b": 8.614, "c": 14.325, "alpha": 72.71, "beta": 81.44, "gamma": 82.29}, "sites": [["C", "2i", 0.0127, 0.1856, 0.3798], ["C", "2i", 0.0352, 0.1709, 0.2064], ["C", "2i", 0.04, 0.8726, 0.8668], ["C", "2i", 0.0563, 0.3749, 0.8394], ["C", "2i", 0.067, 0.8559, 0.698], ["C", "2i", 0.0769, 0.7144, 0.3121], ["C", "2i", 0.1125, 0.3474, 0.6751], ["C", "2i", 0.1331, 0.6881, 0.1466], ["C", "2i", 0.1801, 0.3911, 0.75], ["C", "2i", 0.1614, 0.7586, 0.3893], ["C", "2i", 0.1982, 0.732, 0.2212], ["C", "2i", 0.2213, 0.9462, 0.843], ["C", "2i", 0.251, 0.9295, 0.6784], ["C", "2i", 0.2988, 0.4773, 0.9063], ["C", "2i", 0.3283, 0.9756, 0.7493], ["C", "2i", 0.4428, 0.3726, 0.4064], ["H", "2i", 0.0411, 0.1515, 0.0598], ["H", "2i", 0.1246, 0.2354, 0.5243], ["H", "2i", 0.1746, 0.203, 0.3717], ["H", "2i", 0.2121, 0.3613, 0.6064], ["H", "2i", 0.2249, 0.7031, 0.0759], ["H", "2i", 0.3289, 0.4358, 0.7384], ["H", "2i", 0.3132, 0.5865, 0.8435], ["H", "2i", 0.3032, 0.5083, 0.9741], ["H", "2i", 0.3306, 0.9528, 0.6045], ["H", "2i", 0.301, 0.4269, 0.3748], ["H", "2i", 0.3443, 0.7816, 0.2106], ["H", "2i", 0.4234, 0.3839, 0.8977], ["H", "2i", 0.467, 0.0366, 0.7314], ["H", "2i", 0.4475, 0.6632, 0.6503], ["H", "2i", 0.5106, 0.2113, 0.5288], ["H", "2i", 0.5046, 0.4655, 0.4291], ["O", "2i", 0.1055, 0.4161, 0.9164], ["O", "2i", 0.3433, 0.7845, 0.3802], ["O", "2i", 0.3981, 0.2348, 0.4874], ["N", "2i", 0.0316, 0.7674, 0.4715], ["N", "2i", 0.1103, 0.8025, 0.5438], ["Cl", "2i", 0.2617, 0.2644, 0.1752], ["Cl", "2i", 0.3187, 1.0038, 0.9324]], "relaxed_in": "r²SCAN+rVV10", "starting_structure": "a measured one from the Crystallography Open Database"}, "ground_state": {"method": "r²SCAN+rVV10", "program": "dft", "energy_above_hull_meV_per_atom": 301, "band_gap_eV": 2.81, "magnetic_order": "none"}, "notes_on_the_results": {"notes": ["Spin–orbit coupling doesn't change the gap in r²SCAN on this structure, and so is taken not to change HSE06's.", "The remaining notes are on the crystal's structure and ground state.", "Its volume ends 8% smaller than in the measured structure from which it began. The calculation leaves out thermal and zero-point expansion."]}, "run_times": {"this_property": ["HSE06 single point with band energies (78 atoms, 12 k-points, bands at 4 k-points): 47 s on 32 vCPUs (Intel Xeon).", "r²SCAN single point, 2 runs (78 atoms): 13 s (18 k-points) and 70 s (64 k-points) on 16 vCPUs (Intel Xeon).", "r²SCAN single point with band energies, 2 runs (78 atoms, 18 k-points): 41 s (bands at 29 k-points) and 66 s (bands at 88 k-points) on 16 vCPUs (Intel Xeon).", "r²SCAN+SOC single point with band energies (78 atoms, 18 k-points, with a search for the band edges over many further k-points): 78 s on 16 vCPUs (Intel Xeon).", "Together these used 97 vCPU-minutes.", "Of these, the runs added for a study of the band edges with spin–orbit coupling (methods run: r²SCAN, r²SCAN+SOC) used 71 vCPU-minutes.", "A calculation may also rest on runs that weren't added for it."]}}